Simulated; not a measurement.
{"title": "Infrared bands before and after a step. SiH₄(g) → SiH₃* + H*, at an adatom and the nearest rest atom (bare Si and bare Si) on Si(111)-2×2 with adatoms", "sort": "dissociative adsorption", "process": "epitaxy on Si from the vapour, or its doping, pretreatment or contamination", "equation": "SiH₄(g) → SiH₃* + H*", "surface": "Si(111)-2×2 with adatoms: one adatom over a second-layer atom (the T4 site) and one rest atom in each 2×2 unit, as a model of the clean face's larger reconstruction. It is clean. The site is an adatom and the nearest rest atom (Si and Si), which are bare. In the equation, * marks a group on the surface.", "molecules": ["silane"], "series": [{"series": "dissociative adsorption, as the face changes (reaction: SiH₄(g) → SiH₃* + H*; crystal: Si; cover of the other sites: none)", "what_changes": "the face", "here": "(111)-2×2 with adatoms, at an adatom and the nearest rest atom (bare Si and bare Si)"}, {"series": "dissociative adsorption, as the reaction changes (crystal: Si; face: (111)-2×2 with adatoms; cover of the other sites: none; at an adatom and the nearest rest atom (bare Si and bare Si))", "what_changes": "the reaction", "here": "SiH₄(g) → SiH₃* + H*"}, {"series": "dissociative adsorption, as the crystal changes (reaction: SiH₄(g) → SiH₃* + H*; face: (111)-2×2 with adatoms; cover of the other sites: none; site: an adatom and the nearest rest atom)", "what_changes": "the crystal", "here": "Si, at an adatom and the nearest rest atom (bare Si and bare Si)"}], "method": {"structures": "The slab has 8 atomic layers, and was built at the bulk's r²SCAN+rVV10 lattice constants. Its lowest two layers are held, as is the underside's ending of H. The top's reconstruction and cover were chosen, and weren't tested against others. A learned potential (or in a few steps a rule) proposed the step's product, and r²SCAN+rVV10 in our DFT code relaxed it and the surface before the step. Lower forms may exist. The periodic cell is 13.31 by 13.31 Å at 60°, with about 10 Å of vacuum along z. For this record each method relaxed all but the 36 held atoms again, in that same cell, by our quasi-Newton optimiser on VASP's forces, to 0.015 eV/Å unless a doubt says otherwise.", "dft": "Plane-wave PAW DFT in VASP 6.6.1, with a cutoff of 520 eV, a 2×2 mesh of k-points shifted from Γ by 0.5 and 0.5 of a step, Gaussian smearing of 0.02 eV, a dipole correction, and no spin unless a note says so. A value is r²SCAN+rVV10's unless it names another method.", "vibrations": "Each method's force constants are from central differences of its forces, at ±0.03 Å, or ±0.015 Å for an H on C, N, O, F or another H. Only the atoms whose positions are listed move: the added and the reacting groups, some other groups whose bond to H the step stretches, shortens or turns, and some of the atoms that hold them. The others are held in place, and atoms that a translation of the slab relates share their constants.", "bands": "A band gathers nearby modes with one assignment, and gives their summed intensity and their mean wavenumber, weighted by the intensities of r²SCAN+rVV10's modes. Another method's modes, and those with every moving H replaced by D, are matched by overlap, and left out where that is poor. Modes under 300 cm⁻¹ aren't given, nor the slab's own, nor most that are dark because like groups move out of phase. A band's coupling is the kinetic energy that the held neighbours would have as free masses, as a share of its own. It's stated from 4%, where the band is less sure, and the band is left out from 8%, or from 30% for a ligand's own motion. Some that are given still lie among the slab's own phonons, and would mix with them.", "assignments": "Our code makes the assignments, by each bond's share of the potential energy and the bends' kinetic energies. Shares are rough for bends, and for bonds in a ring or a bridge, so a name with a share under half is unsure too. “On” lists a group's bonded neighbours, and a dash says nothing of a bond's order. Symmetric and antisymmetric compare a bridge's bonds to like atoms, and otherwise the like bonds of the atom that is named first. A force constant is the Cartesian one between the bond's two atoms, along the bond, and not a valence one.", "intensities": "An intensity is the usual double-harmonic one, per mole of cells, for only the named directions of the field. The normal one is from the slope of the whole cell's dipole, so it includes the slab's screening, and is that for a field in the vacuum. That slope is found from the forces in fields of ±0.1 V/Å. The in-plane one sums both directions, from PBEsol's Born charges by perturbation theory, with no dipole correction. These are rough on so few k-points, and what their sum misses zero by is taken off the slab's own heavy atoms. ", "anharmonicity": "“With anharmonicity” is an estimate for stretches of H, which takes each bond as a Morse oscillator whose exponent is from DFT's forces at ±0.06 Å, with one exponent for all of a carbon's H. It's rough for hydrogen-bonded groups."}, "known_errors": ["Against 31 measured bands of groups on semiconductors, r²SCAN+rVV10's wavenumbers (with anharmonicity for stretches of H, and otherwise harmonic) are a median 0.6% off, or 12 cm⁻¹, with 12 too high. 30 are within 6%, and the worst is 7% off. Of 23 differences of 20 cm⁻¹ or more between like bands, 23 have the right sign, and their median error is 30%. That passed our marks, which were a median of 2.5%, nine in ten within 6%, four signs in five, and differences to 50%.", "Intensities weren't checked on surfaces. In 21 measured bands of 8 small gases, r²SCAN+rVV10's are a median 18% off, and lie between 0.7 and 1.6 times the measured ones, which are themselves unsure by 10 to 20%.", "On 10 structures, letting one more shell of atoms move moved the bands above 1200 cm⁻¹ by a median of under 0.1% (at most 0.9%), and moved or split the lower ones by a median 0.7% (at most 7.4%). The former's intensities of over 10 km/mol changed by a median of under 1% (at most 87%).", "On 10 structures, a cutoff of 800 eV with finer grids (or on a metal a finer k-mesh and semicore shells) moved the bands above 1200 cm⁻¹ by a median 0.4% (at most 0.9%), and moved or split the lower ones by a median 0.2% (at most 2.1%). The former's intensities of over 10 km/mol changed by a median 3% (at most 25%).", "Wavenumbers are unscaled, and are for this one structure at rest, with its periodic images moving in phase. Overtones, Fermi resonances, line widths, temperature, other conformers and sites, and coupling to groups that are held are all left out."], "after_the_step": {"moving_atoms": "Si₃H₄", "modes_given": "12 of 21", "bands": [{"assignment": "antisymmetric Si–H stretch of SiH₃ on Si", "at": "Si112", "modes": 2, "harmonic_per_cm": {"r²SCAN+rVV10": 2203, "rev-vdW-DF2": 2132, "PBEsol": 2137}, "with_anharmonicity_per_cm": 2126, "harmonic_with_D_per_cm": 1592, "normal_intensity_km_per_mol": {"r²SCAN+rVV10": 0.1, "rev-vdW-DF2": 0.0, "PBEsol": 0.1}, "in_plane_intensity_km_per_mol": {"PBEsol": 320}, "bond_Å": {"r²SCAN+rVV10": 1.487, "rev-vdW-DF2": 1.498, "PBEsol": 1.501}, "force_constant_eV_per_Å2": 16.5}, {"assignment": "symmetric Si–H stretch of SiH₃ on Si", "at": "Si112", "modes": 1, "harmonic_per_cm": {"r²SCAN+rVV10": 2190, "rev-vdW-DF2": 2117, "PBEsol": 2119}, "with_anharmonicity_per_cm": 2112, "harmonic_with_D_per_cm": 1557, "normal_intensity_km_per_mol": {"r²SCAN+rVV10": 19, "rev-vdW-DF2": 18, "PBEsol": 16}, "in_plane_intensity_km_per_mol": {"PBEsol": 1.1}, "bond_Å": {"r²SCAN+rVV10": 1.487, "rev-vdW-DF2": 1.498, "PBEsol": 1.501}, "force_constant_eV_per_Å2": 16.5}, {"assignment": "Si–H stretch of SiH on four Si", "at": "Si110", "modes": 1, "harmonic_per_cm": {"r²SCAN+rVV10": 2119, "rev-vdW-DF2": 2042, "PBEsol": 2048}, "with_anharmonicity_per_cm": 2035, "harmonic_with_D_per_cm": 1526, "normal_intensity_km_per_mol": {"r²SCAN+rVV10": 51, "rev-vdW-DF2": 52, "PBEsol": 45}, "in_plane_intensity_km_per_mol": {"PBEsol": 1.4}, "bond_Å": {"r²SCAN+rVV10": 1.497, "rev-vdW-DF2": 1.511, "PBEsol": 1.513}, "force_constant_eV_per_Å2": 15.9}, {"assignment": "antisymmetric deformation of SiH₃ on Si", "at": "Si112", "modes": 2, "harmonic_per_cm": {"r²SCAN+rVV10": 933, "rev-vdW-DF2": 901, "PBEsol": 882}, "harmonic_with_D_per_cm": 669, "normal_intensity_km_per_mol": {"r²SCAN+rVV10": 0.0, "rev-vdW-DF2": 0.0, "PBEsol": 0.0}, "in_plane_intensity_km_per_mol": {"PBEsol": 150}}, {"assignment": "umbrella of SiH₃ on Si", "at": "Si112", "modes": 1, "harmonic_per_cm": {"r²SCAN+rVV10": 857, "rev-vdW-DF2": 830, "PBEsol": 799}, "harmonic_with_D_per_cm": 637, "normal_intensity_km_per_mol": {"r²SCAN+rVV10": 85, "rev-vdW-DF2": 80, "PBEsol": 68}, "in_plane_intensity_km_per_mol": {"PBEsol": 0.4}}, {"assignment": "bend of SiH on four Si", "at": "Si110", "modes": 2, "harmonic_per_cm": {"r²SCAN+rVV10": 575, "rev-vdW-DF2": 543, "PBEsol": 542}, "range_per_cm": [572, 577], "harmonic_with_D_per_cm": 422, "normal_intensity_km_per_mol": {"r²SCAN+rVV10": 0.0, "rev-vdW-DF2": 0.0, "PBEsol": 0.0}, "in_plane_intensity_km_per_mol": {"PBEsol": 650}}, {"assignment": "rock of SiH₃ on Si", "at": "Si112", "modes": 2, "harmonic_per_cm": {"r²SCAN+rVV10": 517, "rev-vdW-DF2": 501, "PBEsol": 487}, "harmonic_with_D_per_cm": 419, "normal_intensity_km_per_mol": {"r²SCAN+rVV10": 0.0, "rev-vdW-DF2": 0.0, "PBEsol": 0.0}, "in_plane_intensity_km_per_mol": {"PBEsol": 0.3}}, {"assignment": "Si–Si stretch of SiH₃ on Si", "at": "Si112", "mixed_with": "motion of the slab's own bonds (17%)", "modes": 1, "harmonic_per_cm": {"r²SCAN+rVV10": 457, "rev-vdW-DF2": 443, "PBEsol": 447}, "harmonic_with_D_per_cm": 446, "normal_intensity_km_per_mol": {"r²SCAN+rVV10": 0.0, "rev-vdW-DF2": 0.1, "PBEsol": 0.1}, "in_plane_intensity_km_per_mol": {"PBEsol": 0.0}, "bond_Å": {"r²SCAN+rVV10": 2.343, "rev-vdW-DF2": 2.352, "PBEsol": 2.339}, "force_constant_eV_per_Å2": 8.8}], "agreement": "rev-vdW-DF2's wavenumbers lie a mean 3.6% below r²SCAN+rVV10's, and it agrees on the order of 6 of 6 pairs of bands 20 to 200 cm⁻¹ apart. PBEsol's wavenumbers lie a mean 4.4% below r²SCAN+rVV10's, and it agrees on the order of 6 of 6 pairs of bands 20 to 200 cm⁻¹ apart.", "positions_Å": "Si3 5.55 1.92 16.52; Si110 9.99 1.93 17.81; Si112 5.57 1.92 18.86; H113 9.97 1.93 19.31; H114 6.71 2.73 19.36; H115 4.31 2.49 19.39; H116 5.71 0.53 19.37"}, "difference_spectrum": {"about": "r²SCAN+rVV10's harmonic spectrum of the moving groups alone, after the step less before, for a field along the normal, with Gaussian lines 20 cm⁻¹ wide at half height. These are its largest peaks above 1000 cm⁻¹ that come from the bands given, each as the km/mol of one line of the same height. A band that only shifts makes a loss beside a gain, though one of the two can be too low or too weak to be listed. Gases aren't included. Nor are any groups that were held, whose intensities can change by as much or more, as an adsorbate screens or turns them.", "peaks": [{"per_cm": 2190, "gain": 19, "mostly": "symmetric Si–H stretch of SiH₃ on Si"}, {"per_cm": 2119, "gain": 51, "mostly": "Si–H stretch of SiH on four Si"}]}, "notes": ["No bands were calculated before the step, where the reacting site has only bare atoms."], "run_times": ["r²SCAN+rVV10 relaxation in VASP, after a rough warm-up in PBEsol (116 atoms): 540 s on 32 vCPUs (AMD EPYC).", "r²SCAN+rVV10 force constants and dipole derivatives by finite differences in VASP, after a rough warm-up in PBEsol, 2 runs (116 atoms): 5,403 to 12,397 s each on 32 vCPUs (AMD EPYC).", "r²SCAN+rVV10 forces in two fields along the normal in VASP, after a rough warm-up in PBEsol (116 atoms): 1,292 s on 32 vCPUs (Intel Xeon).", "rev-vdW-DF2 relaxation in VASP, after a rough warm-up in PBEsol (116 atoms): 1,478 s on 16 vCPUs (AMD EPYC).", "rev-vdW-DF2 force constants and dipole derivatives by finite differences in VASP, after a rough warm-up in PBEsol (116 atoms): 11,628 s on 16 vCPUs (AMD EPYC).", "rev-vdW-DF2 forces in two fields along the normal in VASP, after a rough warm-up in PBEsol (116 atoms): 1,521 s on 16 vCPUs (AMD EPYC).", "PBEsol relaxation in VASP, after a rough warm-up in PBEsol (116 atoms): 1,691 s on 16 vCPUs (AMD EPYC).", "PBEsol force constants and dipole derivatives by finite differences in VASP, after a rough warm-up in PBEsol (116 atoms): 8,036 s on 16 vCPUs (AMD EPYC).", "PBEsol Born charges by perturbation theory in VASP, after a rough warm-up in PBEsol (116 atoms): 2,934 s on 16 vCPUs (AMD EPYC).", "PBEsol forces in two fields along the normal in VASP, after a rough warm-up in PBEsol (116 atoms): 881 s on 16 vCPUs (AMD EPYC)."]}